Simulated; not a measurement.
{"series": "AlN with 4 X on cation sites and 4 Ti on cation sites, in a cell of 48 formula units, as a film at -1% strain", "what_changes": "the element X", "about": "These values are gathered from the members' own records, and the series may have further members that aren't given here. A pair of members is compared in the methods that have both. The methods disagree on it if two put it in opposite orders, each by more than any stated margin, and it's otherwise too close to tell if one is within that margin. Signs are counted likewise. A percentage is null where the mean size is within the margin. Agreement between methods doesn't show that they're right.", "quantities": [{"quantity": "the wurtzite phase's gap, in eV", "methods_and_checks": ["DFT, from structures that the learned potential PET-MAD proposed. Each semilocal functional has its own relaxations, and any other method is a single point on those of r²SCAN+rVV10. A film is a bulk cell, strained from its own composition's stress-free wurtzite phase. The gap counts a defect's level. The nearest checks against measurements follow. The HSE06 gap, against AlScN, AlBN, AlYN and ZnMgO films: 12% off on 13 values (mark 10%); the changes are 39% off; 7 of 8 go the right way. This missed our marks."], "members": [{"member": "Mg", "r²SCAN+rVV10": 2.33, "r²SCAN": 2.33, "PBEsol": 2.03, "LDA": 2.02, "HSE06": 3.25}, {"member": "Ca", "r²SCAN+rVV10": 1.99, "r²SCAN": 1.99, "PBEsol": 1.72, "LDA": 1.71, "HSE06": 2.95}, {"member": "Zn", "r²SCAN+rVV10": 2.05, "r²SCAN": 2.06, "PBEsol": 1.8, "LDA": 1.78, "HSE06": 3.01}], "agreement": {"margin": 0.03, "all methods": {"on_each_member's_sign": {"agree": 3, "disagree": 0}, "on_each_pair's_order": {"agree": 3, "disagree": 0}}, "r²SCAN against r²SCAN+rVV10": {"on_each_member's_sign": {"agree": 3, "disagree": 0}, "on_each_pair's_order": {"agree": 3, "disagree": 0}, "mean_difference": 0.00333, "mean_absolute_difference_as_percent_of_the_mean_size": 0.2, "mean_absolute_difference_in_changes_between_members_as_percent_of_their_mean_size": 2.9}, "PBEsol against r²SCAN+rVV10": {"on_each_member's_sign": {"agree": 3, "disagree": 0}, "on_each_pair's_order": {"agree": 3, "disagree": 0}, "mean_difference": -0.273, "mean_absolute_difference_as_percent_of_the_mean_size": 12.9, "mean_absolute_difference_in_changes_between_members_as_percent_of_their_mean_size": 14.7}, "LDA against r²SCAN+rVV10": {"on_each_member's_sign": {"agree": 3, "disagree": 0}, "on_each_pair's_order": {"agree": 3, "disagree": 0}, "mean_difference": -0.287, "mean_absolute_difference_as_percent_of_the_mean_size": 13.5, "mean_absolute_difference_in_changes_between_members_as_percent_of_their_mean_size": 11.8}, "HSE06 against r²SCAN+rVV10": {"on_each_member's_sign": {"agree": 3, "disagree": 0}, "on_each_pair's_order": {"agree": 3, "disagree": 0}, "mean_difference": 0.947, "mean_absolute_difference_as_percent_of_the_mean_size": 44.6, "mean_absolute_difference_in_changes_between_members_as_percent_of_their_mean_size": 11.8}}}, {"quantity": "the barrier to uniform reversal by the layered hexagonal structure, in meV per formula unit", "methods_and_checks": ["DFT, from structures that the learned potential PET-MAD proposed. Each semilocal functional has its own relaxations, and any other method is a single point on those of r²SCAN+rVV10. A film is a bulk cell, strained from its own composition's stress-free wurtzite phase. A barrier is its top over the starting state, so it leaves out the larger climb from any lower structure on the way. Barriers have no measured values. The nearest checks against measurements follow, for r²SCAN+rVV10. The steepest slope of a uniform reversal's energy against its polarisation, in stress-free cells, against alloy films' coercive fields: 4.0 times as large on 9 values (mark 50%). This missed our marks. In clamped AlScN it's 6 times. Films switch by nuclei and moving walls. That slope's relative changes, against those of coercive fields: the changes are 39% off; 12 of 14 go the right way. This met our marks."], "members": [{"member": "Mg", "r²SCAN+rVV10": 395.1, "r²SCAN": 400.5, "PBEsol": 357.2, "LDA": 361.5, "HSE06": 391.3}, {"member": "Ca", "r²SCAN+rVV10": 442.8, "r²SCAN": 447.6, "PBEsol": 396.2, "LDA": 401.2, "HSE06": 438.9}, {"member": "Zn", "r²SCAN+rVV10": 430.4, "r²SCAN": 434.6, "PBEsol": 391.4, "LDA": 400.3, "HSE06": 427.6}], "agreement": {"margin": 2.0, "all methods": {"on_each_member's_sign": {"agree": 3, "disagree": 0}, "on_each_pair's_order": {"agree": 2, "disagree": 0, "too_close_to_tell": 1}}, "r²SCAN against r²SCAN+rVV10": {"on_each_member's_sign": {"agree": 3, "disagree": 0}, "on_each_pair's_order": {"agree": 3, "disagree": 0}, "mean_difference": 4.8, "mean_absolute_difference_as_percent_of_the_mean_size": 1.1, "mean_absolute_difference_in_changes_between_members_as_percent_of_their_mean_size": 2.5}, "PBEsol against r²SCAN+rVV10": {"on_each_member's_sign": {"agree": 3, "disagree": 0}, "on_each_pair's_order": {"agree": 3, "disagree": 0}, "mean_difference": -41.2, "mean_absolute_difference_as_percent_of_the_mean_size": 9.7, "mean_absolute_difference_in_changes_between_members_as_percent_of_their_mean_size": 18.2}, "LDA against r²SCAN+rVV10": {"on_each_member's_sign": {"agree": 3, "disagree": 0}, "on_each_pair's_order": {"agree": 2, "disagree": 0, "too_close_to_tell": 1}, "mean_difference": -35.1, "mean_absolute_difference_as_percent_of_the_mean_size": 8.3, "mean_absolute_difference_in_changes_between_members_as_percent_of_their_mean_size": 24.1}, "HSE06 against r²SCAN+rVV10": {"on_each_member's_sign": {"agree": 3, "disagree": 0}, "on_each_pair's_order": {"agree": 3, "disagree": 0}, "mean_difference": -3.5, "mean_absolute_difference_as_percent_of_the_mean_size": 0.8, "mean_absolute_difference_in_changes_between_members_as_percent_of_their_mean_size": 2.3}}}, {"quantity": "the barrier on the lowest free path found, in meV per formula unit", "methods_and_checks": ["DFT, from structures that the learned potential PET-MAD proposed. Each semilocal functional has its own relaxations, and any other method is a single point on those of r²SCAN+rVV10. A film is a bulk cell, strained from its own composition's stress-free wurtzite phase. A barrier is its top over the starting state, so it leaves out the larger climb from any lower structure on the way. On a free path the rows of atoms needn't reverse in step, so its barrier depends on the cell's size. The main method is r²SCAN+rVV10. The other methods have only the saddle that is highest in the main one. Barriers have no measured values. The nearest checks against measurements follow, for r²SCAN+rVV10. The steepest slope of a uniform reversal's energy against its polarisation, in stress-free cells, against alloy films' coercive fields: 4.0 times as large on 9 values (mark 50%). This missed our marks. In clamped AlScN it's 6 times. Films switch by nuclei and moving walls. That slope's relative changes, against those of coercive fields: the changes are 39% off; 12 of 14 go the right way. This met our marks."], "members": [{"member": "Mg", "r²SCAN+rVV10": 83.5, "r²SCAN": 79.9, "PBEsol": 81.2, "LDA": 84.5, "HSE06": 79.9}, {"member": "Ca", "r²SCAN+rVV10": 85.6, "r²SCAN": 81.6, "PBEsol": 82.7, "LDA": 86.6, "HSE06": 82.3}, {"member": "Zn", "r²SCAN+rVV10": 87.7, "r²SCAN": 83.4, "PBEsol": 86.1, "LDA": 90.3, "HSE06": 83.8}], "agreement": {"margin": 2.0, "all methods": {"on_each_member's_sign": {"agree": 3, "disagree": 0}, "on_each_pair's_order": {"agree": 1, "disagree": 0, "too_close_to_tell": 2}}, "r²SCAN against r²SCAN+rVV10": {"on_each_member's_sign": {"agree": 3, "disagree": 0}, "on_each_pair's_order": {"agree": 1, "disagree": 0, "too_close_to_tell": 2}, "mean_difference": -3.97, "mean_absolute_difference_as_percent_of_the_mean_size": 4.6, "mean_absolute_difference_in_changes_between_members_as_percent_of_their_mean_size": 16.7}, "PBEsol against r²SCAN+rVV10": {"on_each_member's_sign": {"agree": 3, "disagree": 0}, "on_each_pair's_order": {"agree": 2, "disagree": 0, "too_close_to_tell": 1}, "mean_difference": -2.27, "mean_absolute_difference_as_percent_of_the_mean_size": 2.6, "mean_absolute_difference_in_changes_between_members_as_percent_of_their_mean_size": 31.0}, "LDA against r²SCAN+rVV10": {"on_each_member's_sign": {"agree": 3, "disagree": 0}, "on_each_pair's_order": {"agree": 3, "disagree": 0}, "mean_difference": 1.53, "mean_absolute_difference_as_percent_of_the_mean_size": 1.8, "mean_absolute_difference_in_changes_between_members_as_percent_of_their_mean_size": 38.1}, "HSE06 against r²SCAN+rVV10": {"on_each_member's_sign": {"agree": 3, "disagree": 0}, "on_each_pair's_order": {"agree": 2, "disagree": 0, "too_close_to_tell": 1}, "mean_difference": -3.6, "mean_absolute_difference_as_percent_of_the_mean_size": 4.2, "mean_absolute_difference_in_changes_between_members_as_percent_of_their_mean_size": 14.3}}}, {"quantity": "the polarisation that reverses by the layered hexagonal structure, in μC/cm²", "methods_and_checks": ["DFT, from structures that the learned potential PET-MAD proposed. Each semilocal functional has its own relaxations, and any other method is a single point on those of r²SCAN+rVV10. A film is a bulk cell, strained from its own composition's stress-free wurtzite phase. The nearest checks against measurements follow, for r²SCAN+rVV10. The polarisation, against the remanent one of AlScN, AlBN, AlYN, AlGdN, GaScN and ZnMgO films: 7% off on 15 values (mark 10%); the changes are 37% off; 6 of 6 go the right way. This met our marks."], "members": [{"member": "Mg", "r²SCAN+rVV10": 134.2, "r²SCAN": 134.0, "PBEsol": 133.1, "LDA": 135.2}, {"member": "Ca", "r²SCAN+rVV10": 131.8, "r²SCAN": 131.6, "PBEsol": 130.8, "LDA": 132.7}, {"member": "Zn", "r²SCAN+rVV10": 135.6, "r²SCAN": 135.4, "PBEsol": 134.8, "LDA": 136.9}], "agreement": {"margin": 0.3, "all methods": {"on_each_member's_sign": {"agree": 3, "disagree": 0}, "on_each_pair's_order": {"agree": 3, "disagree": 0}}, "r²SCAN against r²SCAN+rVV10": {"on_each_member's_sign": {"agree": 3, "disagree": 0}, "on_each_pair's_order": {"agree": 3, "disagree": 0}, "mean_difference": -0.2, "mean_absolute_difference_as_percent_of_the_mean_size": 0.1, "mean_absolute_difference_in_changes_between_members_as_percent_of_their_mean_size": 0.0}, "PBEsol against r²SCAN+rVV10": {"on_each_member's_sign": {"agree": 3, "disagree": 0}, "on_each_pair's_order": {"agree": 3, "disagree": 0}, "mean_difference": -0.967, "mean_absolute_difference_as_percent_of_the_mean_size": 0.7, "mean_absolute_difference_in_changes_between_members_as_percent_of_their_mean_size": 7.9}, "LDA against r²SCAN+rVV10": {"on_each_member's_sign": {"agree": 3, "disagree": 0}, "on_each_pair's_order": {"agree": 3, "disagree": 0}, "mean_difference": 1.07, "mean_absolute_difference_as_percent_of_the_mean_size": 0.8, "mean_absolute_difference_in_changes_between_members_as_percent_of_their_mean_size": 10.5}}}]}